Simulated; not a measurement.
{"formula": "KTlRuBr6", "space_group": "P-31c", "property": "orbital make-up of the electronic states", "method": {"name": "r²SCAN+rVV10, with Löwdin's projections of the states", "program": "our DFT code", "known_error": "In our tests on 61 crystals, our DFT code and VASP agreed within 0.05 eV on a centre and 1 point on a share nine times in ten, but another choice of orbitals often changes a share by 10 to 60% of itself, and typically moves a centre by 0.1 eV, or by 0.3 for an early metal's d and 0.7 for a metal's p."}, "notes": ["Our DFT code projects the states on free atoms' orbitals, made orthogonal by Löwdin's method, and our own script averages over energy, so counts and shares are approximate.", "A shell's centre is the mean energy of the middle 80% of its filled states, over all its element's atoms, and its marks are the means around their 10% and 90% points. Its count includes its share of the bonds, so a formally empty shell has one too.", "Energies are from the valence-band top, and states are counted down to −12 eV, or −17 for K 3p, Tl 6s, Tl 6p and Br 4p. A shell may have gaps between its marks, so its centre is a mean and needn't be a level. Weight in a distant band can pull a mark far out, and the centre too.", "The shares of the highest filled and the lowest empty state are means over any states that are degenerate with them. Those within 0.3 eV can differ, since a flatter band nearby can outweigh that state.", "The rest of the states lies in shells that aren't named, such as most elements' outer s, or in no orbital, as between the atoms. Most metals' empty p shells aren't projected on, so their neighbours' counts and shares take in part of that weight.", "These states are calculated without spin–orbit coupling, which would split Br 4p and Tl 6p."], "caution": "The crystal's structure or ground state is in some doubt; see the notes after the results.", "structure": {"cell": {"a": 7.067, "c": 13.321}, "sites": [["K", "2b", 0, 0, 0], ["Tl", "2c", "1/3", "2/3", 0.25], ["Ru", "2d", "2/3", "1/3", 0.25], ["Br", "12i", 0.0403, 0.3834, 0.6413]], "relaxed_in": "r²SCAN+rVV10", "starting_structure": "a calculated one from the Alexandria database"}, "values": {"filled_shells": {"K 3p": {"electrons_per_atom": 6.0, "centre_eV": -13.28, "lower_mark_eV": -13.3, "upper_mark_eV": -13.2}, "Tl 6s": {"electrons_per_atom": 1.5, "centre_eV": -5.48, "lower_mark_eV": -8.2, "upper_mark_eV": -0.7}, "Tl 6p": {"electrons_per_atom": 1.2, "centre_eV": null, "lower_mark_eV": null, "upper_mark_eV": -1.9}, "Ru 4d": {"electrons_per_atom": 6.9, "centre_eV": -1.74, "lower_mark_eV": -4.3, "upper_mark_eV": -0.1}, "Br 4p": {"electrons_per_atom": 5.3, "centre_eV": -2.85, "lower_mark_eV": -4.6, "upper_mark_eV": -1.4}}, "shares_within_0.3_eV_of_the_valence_band_top_percent": {"Ru 4d": 72, "Br 4p": 25, "Tl 6p": 1, "the rest": 2}, "shares_within_0.3_eV_of_the_conduction_band_bottom_percent": {"Br 4p": 46, "Ru 4d": 25, "Tl 6s": 25, "the rest": 3}, "shares_of_the_highest_filled_state_percent": {"Ru 4d": 69, "Br 4p": 29, "Tl 6p": 1, "the rest": 1}, "shares_of_the_lowest_empty_state_percent": {"Br 4p": 41, "Ru 4d": 26, "Tl 6s": 22, "the rest": 11}}, "ground_state": {"method": "r²SCAN+rVV10", "program": "our DFT code", "energy_above_hull_meV_per_atom": 71, "magnetic_order": "none"}, "notes_on_the_results": {"notes": ["Part of Tl 6p lies far down, among the s bands, which pull its lower mark down to −15.2 eV, and can pull its centre too, which comes out at −6.61 eV, so neither is given as a value.", "The highest energy at which K 3p holds most of the states is −13.24 eV, and the next band begins 1.95 eV above that.", "The remaining notes are on the crystal's structure and ground state.", "At its size, the gap in r²SCAN+rVV10 is typically 20 to 40% too narrow, by our tests, and can be under half the real one."]}, "run_times": {"this_property": ["Our DFT code, r²SCAN+rVV10 single point with density of states (18 atoms, 75 k-points, 405-point k-mesh for the density of states): 46 s on 16 vCPUs (Intel Xeon)."]}}